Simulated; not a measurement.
{"formula": "La2In2Ga", "space_group": "C2/m", "property": "Bader charges", "method": {"name": "r²SCAN, with Bader's analysis of the density", "program": "our DFT code", "known_error": "In our tests on over 100 crystals, our DFT code's and VASP's mean charges of an element differed by 0.01 e in the median, and by about 0.3 e at most, in perchlorates, where our DFT code's match a calculation with all the electrons."}, "notes": ["Sites are numbered by element in the order of the structure's list, and are given only where an element's atoms differ by 0.05 e or more.", "A Bader charge is not an oxidation state: in a salt it's usually smaller, and in an alloy it also counts how the atoms share the space.", "Our own script averages the atoms' charges, and gives any maximum of the density on a bond between two like atoms of a non-metal or metalloid to those atoms.", "Electrons between the atoms, as in an electride, count as an atom's unless the density has a maximum there."], "values": {"mean_charges_e": {"La": 1.37, "In": -0.94, "Ga": -0.86}, "charges_of_unlike_sites_e": {"La1": 1.42, "La2": 1.32, "In1": -0.68, "In2": -1.19}, "mean_basin_volumes_Å3": {"La": 26.4, "In": 33.1, "Ga": 27.1}}, "structure": {"cell": {"a": 11.977, "b": 4.659, "c": 12.258, "beta": 121.27}, "sites": [["La", "4i", 0.0509, 0, 0.3433], ["La", "4i", 0.1957, 0, 0.0966], ["In", "4i", 0.3631, 0, 0.4271], ["In", "4i", 0.4936, 0, 0.1191], ["Ga", "4i", 0.2434, 0, 0.7028]], "relaxed_in": "r²SCAN", "starting_structure": "a calculated one from the Alexandria database"}, "ground_state": {"method": "r²SCAN", "program": "our DFT code", "energy_above_hull_meV_per_atom": 55, "magnetic_order": "none"}, "run_times": {"this_property": ["Our DFT code, r²SCAN single point with Bader charges (10 atoms, 384 k-points): 24 s on 16 vCPUs (AMD EPYC)."]}}